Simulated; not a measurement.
{"formula": "Hf4NiPt", "space_group": "I422", "property": "electric field gradients and quadrupole couplings", "method": {"name": "r²SCAN", "program": "our DFT code", "known_error": "These runs use's own PAW data, which differ from the ground state's."}, "notes": ["The gradients are for atoms at rest. Vzz is the tensor's principal value of largest size. A coupling is the size of eQVzz/h, for the isotope's tabulated quadrupole moment Q (Stone, IAEA, INDC(NDS)-0833, 2021).", "Spin–orbit coupling is left out, which can move the gradients at and beside Hf and Pt. In our tests it moved some heavy elements' by next to nothing, and Bi's in Bi₂Se₃ by over half.", "We haven't compared a gradient at Pt with measurement, so the known error doesn't cover it."], "caution": "Some of these results are doubtful; see the notes after them.", "values": {"sites": {"Hf": {"Vzz_1e21_V_per_m2": 16.0, "asymmetry": 1.0, "isotope": "177Hf", "quadrupole_coupling_size_MHz": 1302, "highest_NQR_line_MHz": 249}, "Ni": {"Vzz_1e21_V_per_m2": 0.69, "asymmetry": 0.0, "isotope": "61Ni", "quadrupole_coupling_size_MHz": 2.69, "highest_NQR_line_MHz": 1.34}, "Pt": {"Vzz_1e21_V_per_m2": -6.8, "asymmetry": 0.0, "Vzz_axis": "along c (towards a neighbouring Ni)"}}}, "structure": {"cell": {"a": 6.521, "c": 5.29}, "sites": [["Hf", "8j", 0.1615, 0.6615, 0.25], ["Ni", "2a", 0, 0, 0], ["Pt", "2b", 0, 0, 0.5]], "relaxed_in": "r²SCAN", "starting_structure": "a calculated one from the Alexandria database"}, "ground_state": {"method": "r²SCAN", "program": "our DFT code", "energy_above_hull_meV_per_atom": 25, "magnetic_order": "none"}, "notes_on_the_results": {"notes": ["By Löwdin's projections in our DFT code, Pt's d orbitals hold 8.83 electrons, and dxy + dx²−y² − (dxz + dyz)/2 − dz² is +0.03, with z along the axis of Vzz. These counts move charge from anions to cations, so they compare only between sites with like neighbours, and to about 0.03 electron. A positive imbalance makes Vzz more positive, but uneven p orbitals, which aren't counted, often outweigh it.", "The gradient at Pt is what is left of large parts that cancel.", "The gradient at Ni is less sure than the known error says. In our repeats of gradients over 0.3 × 10²¹ V/m² that passed our other checks, our DFT code's and VASP's sizes differed by over a quarter at 17 of 48 sites of Ni, against 4% of the sites of most other elements.", "At Hf and Ni, a coarser mesh of k-points may change the gradient by up to a quarter, or by 0.04 × 10²¹ V/m² where it is small.", "Where the asymmetry is near 1, Vzz's sign and axis say little."]}, "run_times": {"this_property": ["Our DFT code, r²SCAN single point with electric field gradients (6 atoms, 16×16×16 k-mesh): 2.7 min on 4 vCPUs (Intel Xeon).", "Our DFT code, r²SCAN single point with electric field gradients on a coarser k-mesh as a check (6 atoms, 12×12×12 k-mesh): 64 s on 4 vCPUs (Intel Xeon).", "Our DFT code, r²SCAN single point (6 atoms, 768 k-points): 43 s on 4 vCPUs (AMD EPYC).", "Together these used 18 vCPU-minutes."]}}